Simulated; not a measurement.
{"formula": "Na3CrN3", "space_group": "Cmc2_1", "property": "band gap", "method": {"name": "HSE06, without phonons or spin–orbit coupling, but for the values that name the coupling", "program": "dft", "known_error": "In our tests on eight compounds of Cr, Fe, Co or Ni without moments, HSE06's gap was always wider than the measured one, by 0.5 to 2.3 eV, about as much as it lay above plain r²SCAN's."}, "notes": ["HSE06's band edges were sought on its k-mesh, at points where the ground state's bands lie at or near their edges, and where its own levels pointed to a narrower gap. So a place that symmetry doesn't fix is usually taken from those bands, and is only rough.", "Coordinates of k are in the reciprocal axes of the conventional cell."], "structure": {"cell": {"a": 10.545, "b": 6.221, "c": 5.848}, "sites": [["Na", "4a", 0, 0.1404, 0], ["Na", "8b", 0.2288, 0.4842, 0.206], ["Cr", "4a", 0, 0.3371, 0.4701], ["N", "4a", 0, 0.4637, 0.7561], ["N", "8b", 0.1318, 0.1881, 0.4428]], "relaxed_in": "r²SCAN", "starting_structure": "a guess, made by putting other elements into another crystal's structure, and relaxing or resizing it with learned potentials"}, "values": {"band_gap_eV": 1.37, "gap_type": "indirect", "valence_top_at": "near k = (0, 0.49, 0)", "conduction_bottom_at": "Γ", "least_direct_gap_eV": 1.57, "least_direct_gap_at": "near k = (0, 0.4, 0)", "band_gap_with_spin_orbit_eV": 1.37}, "ground_state": {"method": "r²SCAN", "program": "dft", "energy_above_hull_meV_per_atom": 0, "band_gap_eV": 0.72, "magnetic_order": "none"}, "notes_on_the_results": {"notes": ["Spin–orbit coupling doesn't change the gap in r²SCAN on this structure, and so is taken not to change HSE06's."]}, "run_times": {"this_property": ["HSE06 single point with band energies (14 atoms, 105 k-points, bands at 10 k-points): 44 s on 16 vCPUs (AMD EPYC).", "r²SCAN+SOC single point with band energies (14 atoms, 96 k-points, with a search for the band edges over many further k-points): 20 s on 16 vCPUs (AMD EPYC).", "Together these used 17 vCPU-minutes.", "Of these, the runs added for a study of the band edges with spin–orbit coupling (methods run: r²SCAN+SOC) used 5.3 vCPU-minutes.", "A calculation may also rest on runs that weren't added for it."]}}